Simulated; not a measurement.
{"material": "amorphous Hf₀.₉B₀.₁O₁.₉₅ on Si", "family": "amorphous insulators on silicon, germanium and other cubic channels", "design": {"channel": "Si", "host": "Hf", "guest": "B", "share": 0.1, "nitrogen": 0}, "what": "one periodic stack of amorphous Hf₀.₉B₀.₁O₁.₉₅ and Si(001), with two interfaces", "formula": "Hf34B4O90Si88", "method": "A stack is periodic, with two abrupt interfaces on Si(001), and has no native oxide, interlayer, hydrogen or fixed charge. The insulator has just enough extra anions to take the electrons of the faces' cut bonds. The insulator was melted and quenched between the faces by the learned potential PET-MAD, with every mass set to 25 u, under restraints that keep the channel whole, its back bonds free of anions, the anions apart and the film unpolarised. Then r²SCAN relaxed it for up to about eight steps at one k-point, with the channel's inner planes held, and lined up the two sides by the potentials at their atoms. The insulator's edges are medians over 6 cells of the glass alone, which PET-MAD quenched and r²SCAN relaxed. They are from PBE0 with 1/ε∞ of exact exchange, in one snapshot of PET-MAD's zero-point and 300 K vibrations. The channel's edges are HSE06's at r²SCAN's lattice, with the valence edge raised as spin–orbit coupling raises r²SCAN's. The code is our DFT code, but for the channel's lattice and spin–orbit shift and the glass's ε∞, which are VASP's.", "check_against_measurements": {"summary": "This method failed its check, against internal photoemission from one group on 12 channels and photoemission from seven groups on silicon. Between channels, a change in the insulator's conduction edge over the channel's valence edge was 0.68 eV off (root mean square), where 0.5 was allowed and predicting no change gives 0.70. A change of insulator was 0.69 eV off for electrons, against 0.64, and 0.87 for holes, against 0.92. Without silica, both were about twice as far off as predicting no change. Against internal photoemission, the conduction edges of insulators other than silica lay 0.5 eV too low on silicon, on average, and 0.5 eV too high on germanium. Barriers for holes were 0.7 eV too high on average, and Al₂O₃'s and HfO₂'s on silicon 0.9 to 2.3 eV too high. Nine of the alloy channels weren't compared, SiGe among them. The channel's gap, which the barrier for electrons subtracts, is unchecked, as are the density, the permittivity and the bonds.", "properties": {}}, "caveats": ["The potential feels no long-range field, and it sets where the ions near the interface end up, and so the interface's dipole. Melting eight pairs again in r²SCAN moved their mean barriers by up to 0.7 eV, and the standard errors leave that out.", "A stack has a gap if r²SCAN gives it over 0.3 eV at its one k-point. The others are averaged in, and the mean is unsound if they are the majority.", "By our own rule, a cell is partly crystallised if its cations' strongest Bragg peak is over half a perfect crystal's. Glassy ones have 0.15 to 0.4 of it, and some lie between.", "The hybrid's gaps of these glasses can miss those of real films by about 2 eV either way. Silica's is 9.9 eV against a measured 8.9 (Afanas'ev and Stesmans, 2000)."], "against_photoemission": "This very pair wasn't compared. In the check's HfO₂ on Si, the insulator's conduction edge over the channel's valence edge is 0.65 eV below the median of 3 series of measurements (whose values span 0.1 eV), and the barrier for holes is 1.12 eV above the median of 6 series of measurements (whose values span 0.6 eV). In the check's Hf₀.₉Si₀.₁O₂ on Si, the insulator's conduction edge over the channel's valence edge is 0.25 eV below one group's measured value, and the barrier for holes is 0.63 eV above one group's measured value. This design may miss by another amount.", "this_stack": {"electron_barrier_ev": 1.306, "hole_barrier_ev": 3.848, "r2scan_gap_at_one_k_point_ev": 1.055}, "mean_of_all_stacks": {"electron_barrier_ev": 1.274, "hole_barrier_ev": 3.879, "percent_with_a_gap": 100.0}, "partly_crystallised": false, "strongest_bragg_peak_of_the_cations": 0.279, "mean_atom_of_the_channel_faces": {"bonds_to_insulator_anions": 2.0, "bonds_to_insulator_cations": 0.0, "bonds_along_the_face": 0.0, "share_with_under_four_bonds": 0.0}, "largest_force_left_ev_angstrom": 0.685, "quench_ps": 13.8, "structure_from_learned_potential": {"lattice_angstrom": [[10.88, 0.0, 0.0], [0.0, 10.88, 0.0], [0.0, 0.0, 30.199]], "sites_fractional": [["Si", 0.9772, 0.9894, 0.457], ["Si", 0.2855, 0.2715, 0.4533], ["Si", 0.9833, 0.482, 0.4516], ["Si", 0.2703, 0.7744, 0.4556], ["Si", 0.4747, 0.9894, 0.4522], ["Si", 0.769, 0.2833, 0.4459], ["Si", 0.4856, 0.4784, 0.4384], ["Si", 0.7784, 0.7694, 0.4582], ["Si", 0.1285, 0.3713, 0.4093], ["Si", 0.375, 0.1267, 0.4042], ["Si", 0.1228, 0.8801, 0.4109], ["Si", 0.3661, 0.6296, 0.4056], ["Si", 0.629, 0.3738, 0.3968], ["Si", 0.8746, 0.1258, 0.4078], ["Si", 0.6279, 0.8755, 0.4125], ["Si", 0.877, 0.6281, 0.4081], ["Si", 0.0032, 0.248, 0.3622], ["Si", 0.2458, 0.0, 0.3616], ["Si", 0.003, 0.7528, 0.3627], ["Si", 0.2453, 0.4998, 0.3613], ["Si", 0.4997, 0.2453, 0.3577], ["Si", 0.7479, 0.9998, 0.3629], ["Si", 0.5026, 0.752, 0.363], ["Si", 0.7549, 0.5086, 0.359], ["Si", 0.125, 0.125, 0.3152], ["Si", 0.375, 0.375, 0.3152], ["Si", 0.125, 0.625, 0.3152], ["Si", 0.375, 0.875, 0.3152], ["Si", 0.625, 0.125, 0.3152], ["Si", 0.875, 0.375, 0.3152], ["Si", 0.625, 0.625, 0.3152], ["Si", 0.875, 0.875, 0.3152], ["Si", 0.0, 0.0, 0.2702], ["Si", 0.25, 0.25, 0.2702], ["Si", 0.0, 0.5, 0.2702], ["Si", 0.25, 0.75, 0.2702], ["Si", 0.5, 0.0, 0.2702], ["Si", 0.75, 0.25, 0.2702], ["Si", 0.5, 0.5, 0.2702], ["Si", 0.75, 0.75, 0.2702], ["Si", 0.125, 0.375, 0.2252], ["Si", 0.375, 0.125, 0.2252], ["Si", 0.125, 0.875, 0.2252], ["Si", 0.375, 0.625, 0.2252], ["Si", 0.625, 0.375, 0.2252], ["Si", 0.875, 0.125, 0.2252], ["Si", 0.625, 0.875, 0.2252], ["Si", 0.875, 0.625, 0.2252], ["Si", 0.0, 0.25, 0.1801], ["Si", 0.25, 0.0, 0.1801], ["Si", 0.0, 0.75, 0.1801], ["Si", 0.25, 0.5, 0.1801], ["Si", 0.5, 0.25, 0.1801], ["Si", 0.75, 0.0, 0.1801], ["Si", 0.5, 0.75, 0.1801], ["Si", 0.75, 0.5, 0.1801], ["Si", 0.125, 0.125, 0.1351], ["Si", 0.375, 0.375, 0.1351], ["Si", 0.125, 0.625, 0.1351], ["Si", 0.375, 0.875, 0.1351], ["Si", 0.625, 0.125, 0.1351], ["Si", 0.875, 0.375, 0.1351], ["Si", 0.625, 0.625, 0.1351], ["Si", 0.875, 0.875, 0.1351], ["Si", 0.9976, 0.001, 0.0922], ["Si", 0.2519, 0.249, 0.09], ["Si", 0.0017, 0.5004, 0.0878], ["Si", 0.2521, 0.7474, 0.0895], ["Si", 0.5024, 0.9976, 0.0887], ["Si", 0.7504, 0.25, 0.0873], ["Si", 0.508, 0.493, 0.0908], ["Si", 0.7522, 0.7477, 0.0883], ["Si", 0.1313, 0.3752, 0.0437], ["Si", 0.3704, 0.1173, 0.0443], ["Si", 0.1206, 0.8775, 0.0485], ["Si", 0.3851, 0.6177, 0.0478], ["Si", 0.6318, 0.3794, 0.0395], ["Si", 0.8756, 0.1177, 0.0442], ["Si", 0.6245, 0.8708, 0.0425], ["Si", 0.8836, 0.6291, 0.0408], ["Si", 0.029, 0.2198, 0.0035], ["Si", 0.2242, 0.0059, 0.9991], ["Si", 0.9899, 0.782, 0.9967], ["Si", 0.2766, 0.488, 0.9996], ["Si", 0.4723, 0.2672, 0.0032], ["Si", 0.7686, 0.9752, 0.9971], ["Si", 0.5189, 0.7206, 0.999], ["Si", 0.7428, 0.5312, 0.9927], ["O", 0.0055, 0.7423, 0.7458], ["O", 0.4279, 0.7469, 0.6351], ["O", 0.4692, 0.9778, 0.591], ["O", 0.8991, 0.756, 0.6358], ["Hf", 0.1142, 0.6398, 0.5465], ["O", 0.6814, 0.0225, 0.8599], ["O", 0.4018, 0.1001, 0.6665], ["O", 0.012, 0.0889, 0.7455], ["B", 0.3614, 0.0142, 0.6972], ["O", 0.6835, 0.2395, 0.4875], ["O", 0.7494, 0.9269, 0.5732], ["O", 0.7329, 0.4322, 0.5498], ["O", 0.7957, 0.3862, 0.8677], ["O", 0.0036, 0.8096, 0.56], ["Hf", 0.6216, 0.9145, 0.7235], ["Hf", 0.8527, 0.7445, 0.7012], ["Hf", 0.8278, 0.7593, 0.5706], ["Hf", 0.5911, 0.5924, 0.5341], ["Hf", 0.316, 0.743, 0.6912], ["Hf", 0.6769, 0.5266, 0.8862], ["Hf", 0.568, 0.0917, 0.6278], ["O", 0.5944, 0.2566, 0.6805], ["Hf", 0.6898, 0.0956, 0.798], ["O", 0.98, 0.2912, 0.5649], ["Hf", 0.0567, 0.8666, 0.6238], ["O", 0.8462, 0.2508, 0.6526], ["O", 0.1882, 0.2552, 0.7974], ["O", 0.8813, 0.563, 0.7114], ["O", 0.9498, 0.9269, 0.6893], ["O", 0.2751, 0.7282, 0.8683], ["O", 0.0598, 0.4973, 0.8859], ["O", 0.6651, 0.6725, 0.5907], ["O", 0.5622, 0.1102, 0.74], ["Hf", 0.3471, 0.3969, 0.5969], ["O", 0.6324, 0.273, 0.8015], ["Hf", 0.3659, 0.1071, 0.5447], ["O", 0.2598, 0.9684, 0.5491], ["O", 0.4289, 0.9108, 0.7053], ["O", 0.7781, 0.0029, 0.7483], ["Hf", 0.5983, 0.613, 0.7683], ["O", 0.3661, 0.3685, 0.9811], ["O", 0.9164, 0.0547, 0.5896], ["B", 0.9663, 0.297, 0.6582], ["O", 0.1305, 0.1192, 0.9855], ["O", 0.8139, 0.274, 0.7364], ["Hf", 0.2179, 0.171, 0.6564], ["O", 0.4656, 0.6555, 0.7151], ["O", 0.5841, 0.9333, 0.7907], ["O", 0.5645, 0.4699, 0.9338], ["O", 0.9883, 0.4146, 0.6485], ["O", 0.2937, 0.3405, 0.664], ["O", 0.4951, 0.7142, 0.8121], ["O", 0.6049, 0.4921, 0.7133], ["Hf", 0.0514, 0.138, 0.8087], ["Hf", 0.1022, 0.9155, 0.742], ["O", 0.1294, 0.0381, 0.6193], ["Hf", 0.3922, 0.4599, 0.7072], ["O", 0.3771, 0.8787, 0.4638], ["O", 0.4477, 0.4983, 0.643], ["O", 0.8784, 0.8791, 0.4706], ["B", 0.7952, 0.0402, 0.5799], ["Hf", 0.1401, 0.4057, 0.8352], ["O", 0.2629, 0.9233, 0.9574], ["O", 0.5793, 0.5456, 0.4721], ["O", 0.8588, 0.1688, 0.813], ["O", 0.6927, 0.0231, 0.6699], ["Hf", 0.5876, 0.8448, 0.8501], ["O", 0.7085, 0.1415, 0.5814], ["O", 0.6931, 0.0332, 0.9556], ["O", 0.7188, 0.5143, 0.8003], ["Hf", 0.3106, 0.6799, 0.8076], ["O", 0.4819, 0.2242, 0.5856], ["Hf", 0.5692, 0.0781, 0.9094], ["O", 0.3937, 0.3762, 0.4625], ["Hf", 0.9421, 0.3836, 0.9086], ["Hf", 0.5835, 0.6333, 0.6487], ["O", 0.9854, 0.429, 0.784], ["Hf", 0.8726, 0.0971, 0.7011], ["Hf", 0.437, 0.3649, 0.9109], ["O", 0.4816, 0.217, 0.8702], ["O", 0.2422, 0.222, 0.5897], ["O", 0.6814, 0.7056, 0.8749], ["O", 0.4588, 0.7106, 0.5397], ["O", 0.2553, 0.5611, 0.9538], ["O", 0.2248, 0.5068, 0.5731], ["O", 0.4838, 0.9286, 0.8937], ["O", 0.504, 0.2159, 0.9528], ["O", 0.2583, 0.2089, 0.502], ["O", 0.1126, 0.9684, 0.8059], ["Hf", 0.7396, 0.3865, 0.6895], ["O", 0.1988, 0.7551, 0.5992], ["O", 0.2293, 0.5697, 0.7073], ["Hf", 0.882, 0.4309, 0.5911], ["O", 0.4912, 0.0655, 0.499], ["O", 0.9383, 0.5878, 0.5709], ["O", 0.9663, 0.2845, 0.9614], ["O", 0.1586, 0.8291, 0.6797], ["O", 0.7445, 0.7115, 0.5084], ["O", 0.8743, 0.3808, 0.464], ["Hf", 0.0549, 0.5635, 0.7424], ["Hf", 0.258, 0.7446, 0.9339], ["O", 0.4336, 0.7417, 0.9564], ["O", 0.5314, 0.4507, 0.8542], ["O", 0.8034, 0.4998, 0.9431], ["O", 0.0482, 0.5473, 0.4933], ["O", 0.0794, 0.7442, 0.9565], ["O", 0.6736, 0.7757, 0.676], ["O", 0.4488, 0.2957, 0.7392], ["O", 0.0291, 0.2692, 0.8629], ["O", 0.0449, 0.2135, 0.676], ["O", 0.2593, 0.791, 0.7583], ["B", 0.5357, 0.218, 0.7195], ["O", 0.2249, 0.7318, 0.5047], ["Hf", 0.8177, 0.3552, 0.7999], ["Hf", 0.4554, 0.3347, 0.8117], ["Hf", 0.6262, 0.2906, 0.5449], ["O", 0.7117, 0.7533, 0.7529], ["O", 0.1688, 0.5643, 0.7971], ["O", 0.0229, 0.0614, 0.5013], ["O", 0.4941, 0.4358, 0.5532], ["Hf", 0.361, 0.8222, 0.5753], ["O", 0.8776, 0.8774, 0.9818], ["Hf", 0.0646, 0.1347, 0.5595], ["O", 0.4134, 0.5017, 0.7781], ["O", 0.6438, 0.6434, 0.9857], ["O", 0.3108, 0.391, 0.8607], ["O", 0.2441, 0.0396, 0.7113], ["O", 0.7339, 0.4858, 0.6354]]}, "structure_after_r2scan": {"lattice_angstrom": [[10.88, 0.0, 0.0], [0.0, 10.88, 0.0], [0.0, 0.0, 30.199]], "sites_fractional": [["Si", 0.9746, 0.992, 0.4571], ["Si", 0.2852, 0.2713, 0.4526], ["Si", 0.9808, 0.4824, 0.4509], ["Si", 0.2681, 0.7745, 0.4542], ["Si", 0.4724, 0.9886, 0.4519], ["Si", 0.7667, 0.2848, 0.4454], ["Si", 0.4845, 0.4792, 0.4384], ["Si", 0.7779, 0.771, 0.4581], ["Si", 0.1278, 0.3719, 0.4096], ["Si", 0.3742, 0.1263, 0.4041], ["Si", 0.1212, 0.8824, 0.4112], ["Si", 0.3657, 0.6302, 0.4055], ["Si", 0.6271, 0.3753, 0.3968], ["Si", 0.8725, 0.1268, 0.4079], ["Si", 0.6269, 0.8759, 0.413], ["Si", 0.8757, 0.6296, 0.4081], ["Si", 0.0026, 0.2485, 0.3621], ["Si", 0.2455, 0.9997, 0.3613], ["Si", 0.0026, 0.7535, 0.3625], ["Si", 0.2457, 0.4991, 0.3611], ["Si", 0.4994, 0.2451, 0.3577], ["Si", 0.7476, 0.9993, 0.3627], ["Si", 0.5023, 0.752, 0.3628], ["Si", 0.7547, 0.5084, 0.3588], ["Si", 0.125, 0.125, 0.3152], ["Si", 0.375, 0.375, 0.3152], ["Si", 0.125, 0.625, 0.3152], ["Si", 0.375, 0.875, 0.3152], ["Si", 0.625, 0.125, 0.3152], ["Si", 0.875, 0.375, 0.3152], ["Si", 0.625, 0.625, 0.3152], ["Si", 0.875, 0.875, 0.3152], ["Si", 0.0, 0.0, 0.2702], ["Si", 0.25, 0.25, 0.2702], ["Si", 0.0, 0.5, 0.2702], ["Si", 0.25, 0.75, 0.2702], ["Si", 0.5, 0.0, 0.2702], ["Si", 0.75, 0.25, 0.2702], ["Si", 0.5, 0.5, 0.2702], ["Si", 0.75, 0.75, 0.2702], ["Si", 0.125, 0.375, 0.2252], ["Si", 0.375, 0.125, 0.2252], ["Si", 0.125, 0.875, 0.2252], ["Si", 0.375, 0.625, 0.2252], ["Si", 0.625, 0.375, 0.2252], ["Si", 0.875, 0.125, 0.2252], ["Si", 0.625, 0.875, 0.2252], ["Si", 0.875, 0.625, 0.2252], ["Si", 0.0, 0.25, 0.1801], ["Si", 0.25, 0.0, 0.1801], ["Si", 0.0, 0.75, 0.1801], ["Si", 0.25, 0.5, 0.1801], ["Si", 0.5, 0.25, 0.1801], ["Si", 0.75, 0.0, 0.1801], ["Si", 0.5, 0.75, 0.1801], ["Si", 0.75, 0.5, 0.1801], ["Si", 0.125, 0.125, 0.1351], ["Si", 0.375, 0.375, 0.1351], ["Si", 0.125, 0.625, 0.1351], ["Si", 0.375, 0.875, 0.1351], ["Si", 0.625, 0.125, 0.1351], ["Si", 0.875, 0.375, 0.1351], ["Si", 0.625, 0.625, 0.1351], ["Si", 0.875, 0.875, 0.1351], ["Si", 0.9952, 0.0036, 0.0915], ["Si", 0.2496, 0.249, 0.0896], ["Si", 0.9982, 0.5009, 0.0884], ["Si", 0.2491, 0.7508, 0.0898], ["Si", 0.5024, 0.9953, 0.0887], ["Si", 0.7515, 0.2493, 0.0874], ["Si", 0.5048, 0.4949, 0.0909], ["Si", 0.7491, 0.7494, 0.0884], ["Si", 0.1221, 0.374, 0.0435], ["Si", 0.3654, 0.1093, 0.0451], ["Si", 0.1153, 0.8766, 0.048], ["Si", 0.3795, 0.6213, 0.048], ["Si", 0.6276, 0.376, 0.0409], ["Si", 0.8735, 0.1189, 0.0417], ["Si", 0.6227, 0.8695, 0.0407], ["Si", 0.878, 0.6293, 0.0415], ["Si", 0.026, 0.2203, 0.9997], ["Si", 0.2178, 0.0029, 0.9984], ["Si", 0.9844, 0.7786, 0.9975], ["Si", 0.2706, 0.4863, 0.0026], ["Si", 0.4694, 0.26, 0.0069], ["Si", 0.7666, 0.9747, 0.9956], ["Si", 0.5135, 0.718, 0.9983], ["Si", 0.7341, 0.528, 0.9965], ["O", 0.0071, 0.7414, 0.7454], ["O", 0.4277, 0.7495, 0.6368], ["O", 0.4661, 0.9826, 0.5933], ["O", 0.8982, 0.7582, 0.6369], ["Hf", 0.1115, 0.6383, 0.5457], ["O", 0.6673, 0.0265, 0.8597], ["O", 0.3895, 0.0945, 0.6659], ["O", 0.0081, 0.0872, 0.7471], ["B", 0.3524, 0.0123, 0.698], ["O", 0.6835, 0.2426, 0.4881], ["O", 0.7474, 0.9264, 0.5735], ["O", 0.7295, 0.4274, 0.5559], ["O", 0.7936, 0.4397, 0.8634], ["O", 0.9999, 0.8093, 0.5604], ["Hf", 0.6136, 0.9066, 0.7246], ["Hf", 0.8521, 0.7532, 0.7026], ["Hf", 0.8245, 0.7583, 0.5714], ["Hf", 0.5869, 0.5939, 0.535], ["Hf", 0.3181, 0.7384, 0.6924], ["Hf", 0.6626, 0.5475, 0.8921], ["Hf", 0.5621, 0.1027, 0.6311], ["O", 0.5709, 0.2531, 0.6804], ["Hf", 0.6868, 0.0914, 0.7965], ["O", 0.9733, 0.295, 0.5699], ["Hf", 0.0572, 0.8636, 0.6237], ["O", 0.8402, 0.2714, 0.6588], ["O", 0.1808, 0.2439, 0.8069], ["O", 0.8851, 0.5692, 0.7101], ["O", 0.9513, 0.9278, 0.6903], ["O", 0.2706, 0.7261, 0.8694], ["O", 0.0721, 0.4926, 0.8888], ["O", 0.6642, 0.6676, 0.592], ["O", 0.5597, 0.1097, 0.7418], ["Hf", 0.345, 0.3979, 0.5968], ["O", 0.6402, 0.2679, 0.8105], ["Hf", 0.3637, 0.1057, 0.5449], ["O", 0.2617, 0.9643, 0.5485], ["O", 0.4227, 0.912, 0.7071], ["O", 0.7743, 0.9892, 0.747], ["Hf", 0.5914, 0.6009, 0.7715], ["O", 0.3597, 0.3624, 0.9899], ["O", 0.9093, 0.0586, 0.5916], ["B", 0.965, 0.3022, 0.6623], ["O", 0.1304, 0.1202, 0.9827], ["O", 0.8017, 0.2538, 0.7401], ["Hf", 0.2116, 0.1698, 0.656], ["O", 0.4724, 0.666, 0.7179], ["O", 0.5805, 0.93, 0.7909], ["O", 0.5242, 0.4704, 0.9238], ["O", 0.9983, 0.4181, 0.6538], ["O", 0.2928, 0.3353, 0.6656], ["O", 0.4876, 0.7216, 0.8123], ["O", 0.5898, 0.4924, 0.7097], ["Hf", 0.0442, 0.1239, 0.8095], ["Hf", 0.1006, 0.9131, 0.7416], ["O", 0.1251, 0.0363, 0.6187], ["Hf", 0.3946, 0.4519, 0.7067], ["O", 0.3757, 0.8772, 0.4639], ["O", 0.4383, 0.5049, 0.6424], ["O", 0.8774, 0.8805, 0.4711], ["B", 0.7885, 0.041, 0.5813], ["Hf", 0.1327, 0.4077, 0.8327], ["O", 0.2508, 0.9162, 0.9565], ["O", 0.5777, 0.5431, 0.4735], ["O", 0.8563, 0.1483, 0.8147], ["O", 0.6899, 0.0269, 0.6703], ["Hf", 0.5696, 0.8537, 0.8516], ["O", 0.7021, 0.1418, 0.5827], ["O", 0.6899, 0.0376, 0.9546], ["O", 0.7368, 0.477, 0.7715], ["Hf", 0.3078, 0.6777, 0.808], ["O", 0.4759, 0.2278, 0.5859], ["Hf", 0.5624, 0.0897, 0.9098], ["O", 0.3932, 0.376, 0.4623], ["Hf", 0.9337, 0.4013, 0.9082], ["Hf", 0.5846, 0.6298, 0.6515], ["O", 0.9897, 0.4217, 0.7783], ["Hf", 0.8627, 0.0999, 0.7015], ["Hf", 0.3906, 0.3654, 0.9188], ["O", 0.4714, 0.2404, 0.8737], ["O", 0.2346, 0.223, 0.5901], ["O", 0.6714, 0.7221, 0.8775], ["O", 0.4564, 0.7129, 0.5405], ["O", 0.2649, 0.5384, 0.9514], ["O", 0.2229, 0.5063, 0.5726], ["O", 0.4689, 0.9453, 0.8951], ["O", 0.4894, 0.2173, 0.9547], ["O", 0.2595, 0.2094, 0.5018], ["O", 0.1076, 0.9574, 0.8067], ["Hf", 0.7586, 0.4169, 0.7042], ["O", 0.198, 0.7544, 0.5984], ["O", 0.2313, 0.5666, 0.7065], ["Hf", 0.876, 0.4347, 0.5975], ["O", 0.4883, 0.0643, 0.4992], ["O", 0.9366, 0.5864, 0.5735], ["O", 0.9715, 0.2836, 0.9551], ["O", 0.1625, 0.8286, 0.6792], ["O", 0.7436, 0.7123, 0.5086], ["O", 0.8717, 0.3818, 0.4637], ["Hf", 0.0589, 0.5629, 0.7397], ["Hf", 0.2528, 0.7366, 0.9343], ["O", 0.4292, 0.7405, 0.955], ["O", 0.5643, 0.4973, 0.8372], ["O", 0.789, 0.4928, 0.946], ["O", 0.0408, 0.5453, 0.4942], ["O", 0.0758, 0.7276, 0.959], ["O", 0.6744, 0.7781, 0.6765], ["O", 0.4544, 0.2993, 0.7459], ["O", 0.9835, 0.2956, 0.8543], ["O", 0.0367, 0.2068, 0.6763], ["O", 0.2568, 0.7883, 0.7589], ["B", 0.5311, 0.2183, 0.7217], ["O", 0.2193, 0.7267, 0.5023], ["Hf", 0.8283, 0.3406, 0.8056], ["Hf", 0.4697, 0.352, 0.8167], ["Hf", 0.6226, 0.2902, 0.5453], ["O", 0.7051, 0.7406, 0.7539], ["O", 0.1618, 0.5646, 0.7966], ["O", 0.0158, 0.0664, 0.502], ["O", 0.4901, 0.438, 0.5536], ["Hf", 0.3629, 0.8247, 0.5776], ["O", 0.8758, 0.8758, 0.9796], ["Hf", 0.0555, 0.1388, 0.5609], ["O", 0.4032, 0.5084, 0.7763], ["O", 0.6308, 0.6313, 0.9808], ["O", 0.3142, 0.4114, 0.8583], ["O", 0.2361, 0.0389, 0.7129], ["O", 0.7361, 0.4962, 0.644]]}, "definitions": "The barrier for holes is the channel's valence edge less the insulator's, and that for electrons is the insulator's conduction edge less the channel's. By our own rule, the glass's valence edge passes over one filled level for every 20 anions, which in oxides usually puts it 0.2 to 0.7 eV under the highest, and with nitrogen can put it further. Its conduction edge passes over up to as many empty levels that are spread over fewer than ten atoms.", "run_times": ["r²SCAN and HSE06 on the channel's crystal in our DFT code (8 atoms): 26 s on 16 vCPUs (Intel Xeon).", "melt, quench and vibrations of the glass with PET-MAD, 6 runs (103 atoms): 1,745 to 2,161 s each on 4 vCPUs (AMD EPYC).", "r²SCAN relaxation of the glass in our DFT code, 6 runs (103 atoms): 133 to 695 s each on 16 vCPUs (AMD EPYC, Intel Xeon).", "levels of the glass in our DFT code, once with HSE06 and twice with dielectric-dependent PBE0, 6 runs (103 atoms): 471 to 980 s each on 16 vCPUs (AMD EPYC).", "melt and quench of the insulator on the channel with PET-MAD, 10 runs (216 atoms): 718 to 1,140 s each on 16 vCPUs (Intel Xeon).", "r²SCAN relaxation of the stack in our DFT code, 10 runs (216 atoms): 165 to 324 s each on 16 vCPUs (AMD EPYC, Intel Xeon)."]}